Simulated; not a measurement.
{"material": "amorphous Hf₀.₅Ti₀.₅O₁.₇₁N₀.₁₉ on 4H-SiC", "family": "amorphous insulators on GaN and silicon carbide", "design": {"channel": "4H-SiC", "host": "Hf", "guest": "Ti", "share": 0.5, "nitrogen": 0.1}, "what": "one periodic stack of amorphous Hf₀.₅Ti₀.₅O₁.₇₁N₀.₁₉ and 4H-SiC(0001), with two interfaces", "formula": "Hf17Ti17C120H24N8O68Si120", "method": "Quenched from the melt with the learned potential PET-MAD, and partly relaxed in r²SCAN with the channel's inner planes held. The barriers use this stack's line-up, HSE06 edges for the channel, and dielectric-dependent PBE0 edges for the vibrating glass. The channel is two mirrored halves, whose backs are capped with hydrogen and face each other across a gap.", "check_against_measurements": {"summary": "Barriers for holes were compared with 18 photoemission values from three groups, mostly of simple oxides on GaN. A change of insulator within one group's values was 0.63 eV off, against 1.03 eV for predicting no change, but among the metal oxides alone it was hardly better than predicting no change. Barriers for electrons failed the same check (1.6 eV off, no better than no change), and oxynitrides, the interface's own dipole and the other properties are unchecked.", "properties": {"barrier for holes": {"bar": "missed, with an error in a change of 0.63 eV, where 0.5 was allowed and predicting no change gives 1.03", "least_change_taken_as_resolved": "0.65 eV"}}, "failed": {"barrier for electrons": "an error in a change of 1.63 eV, against a bar of 0.50 and 1.60 for predicting no change"}}, "known_limit": "Against 12 measured cases on GaN and SiC, ten of this method's conduction edges were within about 0.8 eV, as often high as low. MgO's was about 3 eV too low, and that of an oxide of Al and Ti 1.5 eV too high. So a change in the barrier for electrons between insulators was no better than predicting none.", "caveats": ["By our own rule, a cell is partly crystallised if its cations' strongest Bragg peak is over half a perfect crystal's. Glassy ones have 0.15 to 0.4 of it, and some lie between.", "The hybrid's gaps of these glasses can miss those of real films by about 2 eV either way. Silica's is 9.9 eV against a measured 8.9 (Afanas'ev and Stesmans, 2000), and MgO's barriers on GaN are 2.3 eV for holes and 0.1 for electrons, against a measured 1.2 and 2.8 (Supardan and colleagues, 2019)."], "against_photoemission": "This very pair wasn't compared. In the check's Al₂Hf₂O₇ on 4H-SiC, the insulator's conduction edge over the channel's valence edge is 0.24 eV below one group's measured value, and the barrier for holes is 1.01 eV above one group's measured value. In the check's HfO₂ on 4H-SiC, the insulator's conduction edge over the channel's valence edge is 0.23 eV above one group's measured value, and the barrier for holes is 0.57 eV above one group's measured value. Nitrogen moves the valence edge, and this design may miss by another amount.", "quench_ps": 13.8, "partly_crystallised": false, "strongest_bragg_peak_of_the_cations": 0.206, "barriers_ev": {"electrons": -0.239, "holes": 1.408}, "r2scan_gap_at_one_k_point_ev": 1.788, "largest_force_left_ev_angstrom": 0.154, "structure_from_learned_potential": {"lattice_angstrom": [[9.228, 5.328, 0.0], [-9.228, 5.328, 0.0], [0.0, 0.0, 43.444]], "sites_fractional": [["Si", 0.0004, 0.5023, 0.6313], ["Si", 0.1702, 0.8411, 0.6309], ["Si", 0.9989, 0.0019, 0.6288], ["Si", 0.1646, 0.3373, 0.6322], ["Si", 0.3303, 0.668, 0.6299], ["Si", 0.3346, 0.1687, 0.6311], ["Si", 0.504, 0.5033, 0.6313], ["Si", 0.6653, 0.8312, 0.6313], ["Si", 0.4994, 0.9996, 0.6323], ["Si", 0.6633, 0.3346, 0.6319], ["Si", 0.8414, 0.6753, 0.6316], ["Si", 0.833, 0.1679, 0.6306], ["C", 0.1655, 0.671, 0.6165], ["C", 0.3362, 0.004, 0.6165], ["C", 0.168, 0.171, 0.6172], ["C", 0.3344, 0.5016, 0.6174], ["C", 0.5001, 0.834, 0.6167], ["C", 0.4984, 0.3353, 0.6163], ["C", 0.6697, 0.6682, 0.6167], ["C", 0.8304, 0.9989, 0.6161], ["C", 0.6651, 0.1678, 0.6176], ["C", 0.833, 0.5021, 0.6179], ["C", 0.0046, 0.8383, 0.6154], ["C", 1.0, 0.3359, 0.6161], ["Si", 0.1662, 0.6676, 0.5729], ["Si", 0.3339, 0.0008, 0.573], ["Si", 0.1673, 0.1679, 0.5731], ["Si", 0.3334, 0.4999, 0.5733], ["Si", 0.5002, 0.8337, 0.5731], ["Si", 0.4996, 0.3336, 0.5729], ["Si", 0.6672, 0.6668, 0.5731], ["Si", 0.8323, 0.9993, 0.5728], ["Si", 0.6661, 0.1669, 0.5735], ["Si", 0.833, 0.5001, 0.5736], ["Si", 0.0008, 0.8339, 0.5725], ["Si", 0.0, 0.3339, 0.573], ["C", 0.1667, 0.5, 0.5585], ["C", 0.3333, 0.8333, 0.5585], ["C", 0.1667, 1.0, 0.5585], ["C", 0.3333, 0.3333, 0.5585], ["C", 0.5, 0.6667, 0.5585], ["C", 0.5, 0.1667, 0.5585], ["C", 0.6667, 0.5, 0.5585], ["C", 0.8333, 0.8333, 0.5585], ["C", 0.6667, 1.0, 0.5585], ["C", 0.8333, 0.3333, 0.5585], ["C", 0.0, 0.6667, 0.5585], ["C", 0.0, 0.1667, 0.5585], ["Si", 0.1667, 0.5, 0.5149], ["Si", 0.3333, 0.8333, 0.5149], ["Si", 0.1667, 1.0, 0.5149], ["Si", 0.3333, 0.3333, 0.5149], ["Si", 0.5, 0.6667, 0.5149], ["Si", 0.5, 0.1667, 0.5149], ["Si", 0.6667, 0.5, 0.5149], ["Si", 0.8333, 0.8333, 0.5149], ["Si", 0.6667, 1.0, 0.5149], ["Si", 0.8333, 0.3333, 0.5149], ["Si", 0.0, 0.6667, 0.5149], ["Si", 0.0, 0.1667, 0.5149], ["C", 0.1667, 0.6667, 0.5004], ["C", 0.3333, 0.0, 0.5004], ["C", 0.1667, 0.1667, 0.5004], ["C", 0.3333, 0.5, 0.5004], ["C", 0.5, 0.8333, 0.5004], ["C", 0.5, 0.3333, 0.5004], ["C", 0.6667, 0.6667, 0.5004], ["C", 0.8333, 0.0, 0.5004], ["C", 0.6667, 0.1667, 0.5004], ["C", 0.8333, 0.5, 0.5004], ["C", 0.0, 0.8333, 0.5004], ["C", 0.0, 0.3333, 0.5004], ["Si", 0.1667, 0.6667, 0.4569], ["Si", 0.3333, 0.0, 0.4569], ["Si", 0.1667, 0.1667, 0.4569], ["Si", 0.3333, 0.5, 0.4569], ["Si", 0.5, 0.8333, 0.4569], ["Si", 0.5, 0.3333, 0.4569], ["Si", 0.6667, 0.6667, 0.4569], ["Si", 0.8333, 0.0, 0.4569], ["Si", 0.6667, 0.1667, 0.4569], ["Si", 0.8333, 0.5, 0.4569], ["Si", 0.0, 0.8333, 0.4569], ["Si", 0.0, 0.3333, 0.4569], ["C", 1.0, 0.5, 0.4426], ["C", 0.1667, 0.8333, 0.4426], ["C", 0.0, 0.0, 0.4426], ["C", 0.1667, 0.3333, 0.4426], ["C", 0.3333, 0.6667, 0.4426], ["C", 0.3333, 0.1667, 0.4426], ["C", 0.5, 0.5, 0.4426], ["C", 0.6667, 0.8333, 0.4426], ["C", 0.5, 1.0, 0.4426], ["C", 0.6667, 0.3333, 0.4426], ["C", 0.8333, 0.6667, 0.4426], ["C", 0.8333, 0.1667, 0.4426], ["Si", 1.0, 0.5, 0.399], ["Si", 0.1667, 0.8333, 0.399], ["Si", 0.0, 0.0, 0.399], ["Si", 0.1667, 0.3333, 0.399], ["Si", 0.3333, 0.6667, 0.399], ["Si", 0.3333, 0.1667, 0.399], ["Si", 0.5, 0.5, 0.399], ["Si", 0.6667, 0.8333, 0.399], ["Si", 0.5, 1.0, 0.399], ["Si", 0.6667, 0.3333, 0.399], ["Si", 0.8333, 0.6667, 0.399], ["Si", 0.8333, 0.1667, 0.399], ["C", 0.1667, 0.6667, 0.3844], ["C", 0.3333, 0.0, 0.3844], ["C", 0.1667, 0.1667, 0.3844], ["C", 0.3333, 0.5, 0.3844], ["C", 0.5, 0.8333, 0.3844], ["C", 0.5, 0.3333, 0.3844], ["C", 0.6667, 0.6667, 0.3844], ["C", 0.8333, 0.0, 0.3844], ["C", 0.6667, 0.1667, 0.3844], ["C", 0.8333, 0.5, 0.3844], ["C", 0.0, 0.8333, 0.3844], ["C", 0.0, 0.3333, 0.3844], ["H", 0.1667, 0.6667, 0.3598], ["H", 0.3333, 0.0, 0.3598], ["H", 0.1667, 0.1667, 0.3598], ["H", 0.3333, 0.5, 0.3598], ["H", 0.5, 0.8333, 0.3598], ["H", 0.5, 0.3333, 0.3598], ["H", 0.6667, 0.6667, 0.3598], ["H", 0.8333, 0.0, 0.3598], ["H", 0.6667, 0.1667, 0.3598], ["H", 0.8333, 0.5, 0.3598], ["H", 0.0, 0.8333, 0.3598], ["H", 0.0, 0.3333, 0.3598], ["Si", 0.9986, 0.5011, 0.0007], ["Si", 0.1616, 0.8327, 0.0007], ["Si", 0.0002, 0.0011, 0.0013], ["Si", 0.1636, 0.3359, 0.0015], ["Si", 0.3327, 0.6677, 0.0018], ["Si", 0.3355, 0.1741, 0.9985], ["Si", 0.4983, 0.5032, 1.0], ["Si", 0.665, 0.8323, 0.9983], ["Si", 0.4957, 0.0002, 0.9991], ["Si", 0.6631, 0.3371, 0.9985], ["Si", 0.8331, 0.6717, 0.0005], ["Si", 0.8305, 0.1709, 0.9978], ["C", 0.1657, 0.6686, 0.0151], ["C", 0.3301, 0.0017, 0.0131], ["C", 0.1663, 0.1686, 0.0148], ["C", 0.3323, 0.5019, 0.0151], ["C", 0.5005, 0.8356, 0.0138], ["C", 0.4995, 0.3371, 0.0147], ["C", 0.6658, 0.6688, 0.0143], ["C", 0.8311, 0.002, 0.0126], ["C", 0.6631, 0.1684, 0.0129], ["C", 0.8318, 0.5024, 0.0135], ["C", 0.9988, 0.8349, 0.0157], ["C", 0.9957, 0.3341, 0.0148], ["Si", 0.1664, 0.667, 0.0584], ["Si", 0.3329, 0.0006, 0.0574], ["Si", 0.167, 0.1669, 0.058], ["Si", 0.3334, 0.5001, 0.0583], ["Si", 0.5006, 0.834, 0.0577], ["Si", 0.5, 0.3339, 0.0577], ["Si", 0.6666, 0.6671, 0.0578], ["Si", 0.8326, 0.0005, 0.0572], ["Si", 0.666, 0.1671, 0.0571], ["Si", 0.8326, 0.5001, 0.0576], ["Si", 1.0, 0.8336, 0.0586], ["Si", 0.9987, 0.333, 0.058], ["C", 0.1667, 0.5, 0.0723], ["C", 0.3333, 0.8333, 0.0723], ["C", 0.1667, 1.0, 0.0723], ["C", 0.3333, 0.3333, 0.0723], ["C", 0.5, 0.6667, 0.0723], ["C", 0.5, 0.1667, 0.0723], ["C", 0.6667, 0.5, 0.0723], ["C", 0.8333, 0.8333, 0.0723], ["C", 0.6667, 1.0, 0.0723], ["C", 0.8333, 0.3333, 0.0723], ["C", 0.0, 0.6667, 0.0723], ["C", 0.0, 0.1667, 0.0723], ["Si", 0.1667, 0.5, 0.1159], ["Si", 0.3333, 0.8333, 0.1159], ["Si", 0.1667, 1.0, 0.1159], ["Si", 0.3333, 0.3333, 0.1159], ["Si", 0.5, 0.6667, 0.1159], ["Si", 0.5, 0.1667, 0.1159], ["Si", 0.6667, 0.5, 0.1159], ["Si", 0.8333, 0.8333, 0.1159], ["Si", 0.6667, 1.0, 0.1159], ["Si", 0.8333, 0.3333, 0.1159], ["Si", 0.0, 0.6667, 0.1159], ["Si", 0.0, 0.1667, 0.1159], ["C", 0.1667, 0.6667, 0.1304], ["C", 0.3333, 0.0, 0.1304], ["C", 0.1667, 0.1667, 0.1304], ["C", 0.3333, 0.5, 0.1304], ["C", 0.5, 0.8333, 0.1304], ["C", 0.5, 0.3333, 0.1304], ["C", 0.6667, 0.6667, 0.1304], ["C", 0.8333, 0.0, 0.1304], ["C", 0.6667, 0.1667, 0.1304], ["C", 0.8333, 0.5, 0.1304], ["C", 0.0, 0.8333, 0.1304], ["C", 0.0, 0.3333, 0.1304], ["Si", 0.1667, 0.6667, 0.1739], ["Si", 0.3333, 0.0, 0.1739], ["Si", 0.1667, 0.1667, 0.1739], ["Si", 0.3333, 0.5, 0.1739], ["Si", 0.5, 0.8333, 0.1739], ["Si", 0.5, 0.3333, 0.1739], ["Si", 0.6667, 0.6667, 0.1739], ["Si", 0.8333, 0.0, 0.1739], ["Si", 0.6667, 0.1667, 0.1739], ["Si", 0.8333, 0.5, 0.1739], ["Si", 0.0, 0.8333, 0.1739], ["Si", 0.0, 0.3333, 0.1739], ["C", 1.0, 0.5, 0.1882], ["C", 0.1667, 0.8333, 0.1882], ["C", 0.0, 0.0, 0.1882], ["C", 0.1667, 0.3333, 0.1882], ["C", 0.3333, 0.6667, 0.1882], ["C", 0.3333, 0.1667, 0.1882], ["C", 0.5, 0.5, 0.1882], ["C", 0.6667, 0.8333, 0.1882], ["C", 0.5, 1.0, 0.1882], ["C", 0.6667, 0.3333, 0.1882], ["C", 0.8333, 0.6667, 0.1882], ["C", 0.8333, 0.1667, 0.1882], ["Si", 1.0, 0.5, 0.2318], ["Si", 0.1667, 0.8333, 0.2318], ["Si", 0.0, 0.0, 0.2318], ["Si", 0.1667, 0.3333, 0.2318], ["Si", 0.3333, 0.6667, 0.2318], ["Si", 0.3333, 0.1667, 0.2318], ["Si", 0.5, 0.5, 0.2318], ["Si", 0.6667, 0.8333, 0.2318], ["Si", 0.5, 1.0, 0.2318], ["Si", 0.6667, 0.3333, 0.2318], ["Si", 0.8333, 0.6667, 0.2318], ["Si", 0.8333, 0.1667, 0.2318], ["C", 0.1667, 0.6667, 0.2463], ["C", 0.3333, 0.0, 0.2463], ["C", 0.1667, 0.1667, 0.2463], ["C", 0.3333, 0.5, 0.2463], ["C", 0.5, 0.8333, 0.2463], ["C", 0.5, 0.3333, 0.2463], ["C", 0.6667, 0.6667, 0.2463], ["C", 0.8333, 0.0, 0.2463], ["C", 0.6667, 0.1667, 0.2463], ["C", 0.8333, 0.5, 0.2463], ["C", 0.0, 0.8333, 0.2463], ["C", 0.0, 0.3333, 0.2463], ["H", 0.1667, 0.6667, 0.271], ["H", 0.3333, 0.0, 0.271], ["H", 0.1667, 0.1667, 0.271], ["H", 0.3333, 0.5, 0.271], ["H", 0.5, 0.8333, 0.271], ["H", 0.5, 0.3333, 0.271], ["H", 0.6667, 0.6667, 0.271], ["H", 0.8333, 0.0, 0.271], ["H", 0.6667, 0.1667, 0.271], ["H", 0.8333, 0.5, 0.271], ["H", 0.0, 0.8333, 0.271], ["H", 0.0, 0.3333, 0.271], ["Ti", 0.4529, 0.9646, 0.9205], ["O", 0.3081, 0.7131, 0.8529], ["O", 0.6373, 0.3314, 0.6689], ["O", 0.8008, 0.2677, 0.7466], ["Ti", 0.9938, 0.8219, 0.9371], ["O", 0.5198, 0.5045, 0.6699], ["O", 0.8376, 0.4783, 0.7789], ["O", 0.8251, 0.9211, 0.7779], ["Ti", 0.6365, 0.7436, 0.9214], ["Ti", 0.3608, 0.0005, 0.6985], ["Ti", 0.2053, 0.0346, 0.871], ["O", 0.0194, 0.7903, 0.7844], ["O", 0.4876, 0.1866, 0.7218], ["Hf", 0.0039, 0.9394, 0.7585], ["Hf", 0.9794, 0.1562, 0.6975], ["O", 0.8073, 0.8667, 0.9034], ["N", 0.9244, 0.2243, 0.7988], ["O", 0.8568, 0.4163, 0.9009], ["Ti", 0.0216, 0.8691, 0.6933], ["O", 0.3671, 0.0631, 0.8995], ["O", 0.3576, 0.3392, 0.8211], ["O", 0.6578, 0.8172, 0.9605], ["O", 0.9725, 0.6976, 0.9055], ["O", 0.6802, 0.2592, 0.8421], ["Hf", 0.2263, 0.7883, 0.7597], ["O", 0.6679, 0.5859, 0.9132], ["O", 0.623, 0.135, 0.9081], ["O", 0.6976, 0.5521, 0.8373], ["O", 0.0909, 0.0006, 0.9084], ["O", 0.4794, 0.9859, 0.9612], ["O", 0.8504, 0.7003, 0.9629], ["O", 0.3963, 0.7318, 0.778], ["Hf", 0.1299, 0.6901, 0.8748], ["O", 0.0155, 0.5072, 0.6689], ["O", 0.5008, 0.5123, 0.9624], ["N", 0.2187, 0.4274, 0.7792], ["O", 0.84, 0.1609, 0.6673], ["N", 0.081, 0.0997, 0.8526], ["O", 0.5615, 0.587, 0.7767], ["Hf", 0.6641, 0.3403, 0.7503], ["O", 0.1594, 0.8862, 0.7278], ["Hf", 0.729, 0.1082, 0.8295], ["Hf", 0.3538, 0.1484, 0.7997], ["N", 0.1094, 0.6109, 0.7958], ["O", 0.3182, 0.5974, 0.7195], ["O", 0.2624, 0.7975, 0.9128], ["Ti", 0.5375, 0.4901, 0.8136], ["N", 0.344, 0.1968, 0.9595], ["O", 0.0837, 0.5876, 0.7326], ["O", 0.3178, 0.6621, 0.6677], ["Ti", 0.1736, 0.6386, 0.9413], ["O", 0.3734, 0.129, 0.8444], ["O", 0.4884, 0.6444, 0.8269], ["Hf", 0.0105, 0.4195, 0.7651], ["O", 0.1378, 0.809, 0.962], ["O", 0.578, 0.7206, 0.7278], ["O", 0.0122, 0.5109, 0.9629], ["Hf", 0.7715, 0.5251, 0.8808], ["O", 0.3249, 0.9663, 0.7843], ["Hf", 0.279, 0.59, 0.8119], ["Ti", 0.5136, 0.8084, 0.8625], ["O", 0.8282, 0.1303, 0.8723], ["N", 0.8681, 0.7106, 0.6702], ["O", 0.5244, 0.9855, 0.8558], ["O", 0.4605, 0.6201, 0.8883], ["O", 0.1432, 0.8625, 0.8552], ["O", 0.6555, 0.3486, 0.961], ["Ti", 0.3898, 0.5218, 0.7486], ["O", 0.5736, 0.3449, 0.8894], ["N", 0.6353, 0.0117, 0.7871], ["O", 0.1517, 0.3401, 0.6701], ["O", 0.0545, 0.3404, 0.7239], ["O", 0.0771, 0.0598, 0.7199], ["Ti", 0.5351, 0.1705, 0.8704], ["O", 0.1788, 0.8684, 0.6694], ["O", 0.8124, 0.0396, 0.7249], ["O", 0.3128, 0.3375, 0.9078], ["Hf", 0.513, 0.3692, 0.9343], ["O", 0.1563, 0.1139, 0.7863], ["Ti", 0.4902, 0.3287, 0.694], ["O", 0.1554, 0.3332, 0.9644], ["Hf", 0.6125, 0.8065, 0.7919], ["O", 0.6482, 0.809, 0.6697], ["O", 0.5484, 0.8603, 0.9055], ["O", 0.6831, 0.8893, 0.8368], ["Hf", 0.4772, 0.7913, 0.6981], ["O", 0.6691, 0.4776, 0.7194], ["Hf", 0.1657, 0.1845, 0.9392], ["Ti", 0.2802, 0.4688, 0.8863], ["O", 0.9486, 0.5792, 0.8492], ["O", 0.0002, 0.006, 0.6667], ["Hf", 0.6997, 0.6654, 0.7003], ["O", 0.0136, 0.9952, 0.9633], ["O", 0.1902, 0.4218, 0.8473], ["O", 0.0115, 0.2009, 0.9115], ["O", 0.3241, 0.6653, 0.9635], ["Hf", 0.1224, 0.2506, 0.8148], ["Ti", 0.9421, 0.0497, 0.8832], ["Ti", 0.1366, 0.5063, 0.6988], ["O", 0.161, 0.529, 0.9057], ["Hf", 0.8371, 0.2384, 0.916], ["O", 0.393, 0.8816, 0.7265], ["Ti", 0.7973, 0.0972, 0.7639], ["Ti", 0.9461, 0.6212, 0.806], ["N", 0.4799, 0.9772, 0.672], ["O", 0.8273, 0.1827, 0.9606], ["O", 0.5405, 0.3202, 0.7865], ["O", 0.8764, 0.7875, 0.7259], ["O", 0.395, 0.3864, 0.7263], ["O", 0.3449, 0.1692, 0.6701]]}, "structure_after_r2scan": {"lattice_angstrom": [[9.228, 5.328, 0.0], [-9.228, 5.328, 0.0], [0.0, 0.0, 43.444]], "sites_fractional": [["Si", 0.9999, 0.4984, 0.6312], ["Si", 0.169, 0.8368, 0.6305], ["Si", 0.9979, 0.9974, 0.6287], ["Si", 0.1635, 0.3327, 0.6318], ["Si", 0.3293, 0.6638, 0.6299], ["Si", 0.3337, 0.1643, 0.6308], ["Si", 0.5033, 0.4984, 0.6313], ["Si", 0.6637, 0.8264, 0.6314], ["Si", 0.4988, 0.9948, 0.6323], ["Si", 0.6631, 0.3303, 0.6315], ["Si", 0.8397, 0.6711, 0.6314], ["Si", 0.8325, 0.1641, 0.6306], ["C", 0.165, 0.6674, 0.6165], ["C", 0.3356, 0.0001, 0.6164], ["C", 0.167, 0.1669, 0.6172], ["C", 0.3338, 0.4978, 0.6175], ["C", 0.4991, 0.8298, 0.6167], ["C", 0.498, 0.3314, 0.6161], ["C", 0.6683, 0.6643, 0.6166], ["C", 0.8295, 0.9952, 0.6163], ["C", 0.665, 0.1641, 0.6175], ["C", 0.8326, 0.4986, 0.6178], ["C", 0.0034, 0.8347, 0.6152], ["C", 0.9991, 0.3324, 0.616], ["Si", 0.1661, 0.667, 0.5729], ["Si", 0.334, 0.0001, 0.5729], ["Si", 0.1671, 0.1672, 0.5731], ["Si", 0.3335, 0.4992, 0.5733], ["Si", 0.5001, 0.8329, 0.5731], ["Si", 0.4995, 0.333, 0.5729], ["Si", 0.667, 0.6662, 0.5731], ["Si", 0.832, 0.9985, 0.5729], ["Si", 0.666, 0.166, 0.5735], ["Si", 0.833, 0.4995, 0.5736], ["Si", 0.0006, 0.8333, 0.5724], ["Si", 0.9998, 0.3333, 0.573], ["C", 0.1667, 0.5, 0.5585], ["C", 0.3333, 0.8333, 0.5585], ["C", 0.1667, 1.0, 0.5585], ["C", 0.3333, 0.3333, 0.5585], ["C", 0.5, 0.6667, 0.5585], ["C", 0.5, 0.1667, 0.5585], ["C", 0.6667, 0.5, 0.5585], ["C", 0.8333, 0.8333, 0.5585], ["C", 0.6667, 1.0, 0.5585], ["C", 0.8333, 0.3333, 0.5585], ["C", 0.0, 0.6667, 0.5585], ["C", 0.0, 0.1667, 0.5585], ["Si", 0.1667, 0.5, 0.5149], ["Si", 0.3333, 0.8333, 0.5149], ["Si", 0.1667, 1.0, 0.5149], ["Si", 0.3333, 0.3333, 0.5149], ["Si", 0.5, 0.6667, 0.5149], ["Si", 0.5, 0.1667, 0.5149], ["Si", 0.6667, 0.5, 0.5149], ["Si", 0.8333, 0.8333, 0.5149], ["Si", 0.6667, 1.0, 0.5149], ["Si", 0.8333, 0.3333, 0.5149], ["Si", 0.0, 0.6667, 0.5149], ["Si", 0.0, 0.1667, 0.5149], ["C", 0.1667, 0.6667, 0.5004], ["C", 0.3333, 0.0, 0.5004], ["C", 0.1667, 0.1667, 0.5004], ["C", 0.3333, 0.5, 0.5004], ["C", 0.5, 0.8333, 0.5004], ["C", 0.5, 0.3333, 0.5004], ["C", 0.6667, 0.6667, 0.5004], ["C", 0.8333, 0.0, 0.5004], ["C", 0.6667, 0.1667, 0.5004], ["C", 0.8333, 0.5, 0.5004], ["C", 0.0, 0.8333, 0.5004], ["C", 0.0, 0.3333, 0.5004], ["Si", 0.1667, 0.6667, 0.4569], ["Si", 0.3333, 0.0, 0.4569], ["Si", 0.1667, 0.1667, 0.4569], ["Si", 0.3333, 0.5, 0.4569], ["Si", 0.5, 0.8333, 0.4569], ["Si", 0.5, 0.3333, 0.4569], ["Si", 0.6667, 0.6667, 0.4569], ["Si", 0.8333, 0.0, 0.4569], ["Si", 0.6667, 0.1667, 0.4569], ["Si", 0.8333, 0.5, 0.4569], ["Si", 0.0, 0.8333, 0.4569], ["Si", 0.0, 0.3333, 0.4569], ["C", 1.0, 0.5, 0.4426], ["C", 0.1667, 0.8333, 0.4426], ["C", 0.0, 0.0, 0.4426], ["C", 0.1667, 0.3333, 0.4426], ["C", 0.3333, 0.6667, 0.4426], ["C", 0.3333, 0.1667, 0.4426], ["C", 0.5, 0.5, 0.4426], ["C", 0.6667, 0.8333, 0.4426], ["C", 0.5, 1.0, 0.4426], ["C", 0.6667, 0.3333, 0.4426], ["C", 0.8333, 0.6667, 0.4426], ["C", 0.8333, 0.1667, 0.4426], ["Si", 1.0, 0.5, 0.399], ["Si", 0.1667, 0.8333, 0.399], ["Si", 0.0, 0.0, 0.399], ["Si", 0.1667, 0.3333, 0.399], ["Si", 0.3333, 0.6667, 0.399], ["Si", 0.3333, 0.1667, 0.399], ["Si", 0.5, 0.5, 0.399], ["Si", 0.6667, 0.8333, 0.399], ["Si", 0.5, 1.0, 0.399], ["Si", 0.6667, 0.3333, 0.399], ["Si", 0.8333, 0.6667, 0.399], ["Si", 0.8333, 0.1667, 0.399], ["C", 0.1667, 0.6667, 0.3844], ["C", 0.3333, 0.0, 0.3844], ["C", 0.1667, 0.1667, 0.3844], ["C", 0.3333, 0.5, 0.3844], ["C", 0.5, 0.8333, 0.3844], ["C", 0.5, 0.3333, 0.3844], ["C", 0.6667, 0.6667, 0.3844], ["C", 0.8333, 0.0, 0.3844], ["C", 0.6667, 0.1667, 0.3844], ["C", 0.8333, 0.5, 0.3844], ["C", 0.0, 0.8333, 0.3844], ["C", 0.0, 0.3333, 0.3844], ["H", 0.1667, 0.6667, 0.3598], ["H", 0.3333, 0.0, 0.3598], ["H", 0.1667, 0.1667, 0.3598], ["H", 0.3333, 0.5, 0.3598], ["H", 0.5, 0.8333, 0.3598], ["H", 0.5, 0.3333, 0.3598], ["H", 0.6667, 0.6667, 0.3598], ["H", 0.8333, 0.0, 0.3598], ["H", 0.6667, 0.1667, 0.3598], ["H", 0.8333, 0.5, 0.3598], ["H", 0.0, 0.8333, 0.3598], ["H", 0.0, 0.3333, 0.3598], ["Si", 0.9993, 0.4996, 0.0005], ["Si", 0.1621, 0.8304, 0.9996], ["Si", 0.0012, 0.9989, 0.0014], ["Si", 0.1652, 0.3349, 0.0011], ["Si", 0.3332, 0.6661, 0.0018], ["Si", 0.3388, 0.173, 0.999], ["Si", 0.5023, 0.5042, 0.9992], ["Si", 0.6672, 0.8335, 0.0004], ["Si", 0.4971, 0.998, 0.999], ["Si", 0.6656, 0.3358, 0.9983], ["Si", 0.833, 0.6704, 0.0002], ["Si", 0.8338, 0.1694, 0.9978], ["C", 0.1664, 0.6673, 0.0149], ["C", 0.3312, 0.9996, 0.0128], ["C", 0.1677, 0.1677, 0.0146], ["C", 0.3346, 0.5007, 0.0145], ["C", 0.5005, 0.8342, 0.0142], ["C", 0.5027, 0.338, 0.0145], ["C", 0.667, 0.6682, 0.0148], ["C", 0.834, 0.0023, 0.0134], ["C", 0.6652, 0.1669, 0.0124], ["C", 0.833, 0.5019, 0.0133], ["C", 0.9997, 0.8328, 0.0153], ["C", 0.9978, 0.3334, 0.0146], ["Si", 0.1664, 0.6669, 0.0582], ["Si", 0.3327, 0.9999, 0.0572], ["Si", 0.1671, 0.1668, 0.0579], ["Si", 0.3338, 0.4998, 0.058], ["Si", 0.5002, 0.8336, 0.0579], ["Si", 0.5006, 0.3343, 0.0577], ["Si", 0.6666, 0.6665, 0.058], ["Si", 0.8335, 0.0008, 0.0575], ["Si", 0.6663, 0.1667, 0.0569], ["Si", 0.8328, 0.5001, 0.0575], ["Si", 0.0001, 0.833, 0.0583], ["Si", 0.999, 0.3329, 0.0579], ["C", 0.1667, 0.5, 0.0723], ["C", 0.3333, 0.8333, 0.0723], ["C", 0.1667, 1.0, 0.0723], ["C", 0.3333, 0.3333, 0.0723], ["C", 0.5, 0.6667, 0.0723], ["C", 0.5, 0.1667, 0.0723], ["C", 0.6667, 0.5, 0.0723], ["C", 0.8333, 0.8333, 0.0723], ["C", 0.6667, 1.0, 0.0723], ["C", 0.8333, 0.3333, 0.0723], ["C", 0.0, 0.6667, 0.0723], ["C", 0.0, 0.1667, 0.0723], ["Si", 0.1667, 0.5, 0.1159], ["Si", 0.3333, 0.8333, 0.1159], ["Si", 0.1667, 1.0, 0.1159], ["Si", 0.3333, 0.3333, 0.1159], ["Si", 0.5, 0.6667, 0.1159], ["Si", 0.5, 0.1667, 0.1159], ["Si", 0.6667, 0.5, 0.1159], ["Si", 0.8333, 0.8333, 0.1159], ["Si", 0.6667, 1.0, 0.1159], ["Si", 0.8333, 0.3333, 0.1159], ["Si", 0.0, 0.6667, 0.1159], ["Si", 0.0, 0.1667, 0.1159], ["C", 0.1667, 0.6667, 0.1304], ["C", 0.3333, 0.0, 0.1304], ["C", 0.1667, 0.1667, 0.1304], ["C", 0.3333, 0.5, 0.1304], ["C", 0.5, 0.8333, 0.1304], ["C", 0.5, 0.3333, 0.1304], ["C", 0.6667, 0.6667, 0.1304], ["C", 0.8333, 0.0, 0.1304], ["C", 0.6667, 0.1667, 0.1304], ["C", 0.8333, 0.5, 0.1304], ["C", 0.0, 0.8333, 0.1304], ["C", 0.0, 0.3333, 0.1304], ["Si", 0.1667, 0.6667, 0.1739], ["Si", 0.3333, 0.0, 0.1739], ["Si", 0.1667, 0.1667, 0.1739], ["Si", 0.3333, 0.5, 0.1739], ["Si", 0.5, 0.8333, 0.1739], ["Si", 0.5, 0.3333, 0.1739], ["Si", 0.6667, 0.6667, 0.1739], ["Si", 0.8333, 0.0, 0.1739], ["Si", 0.6667, 0.1667, 0.1739], ["Si", 0.8333, 0.5, 0.1739], ["Si", 0.0, 0.8333, 0.1739], ["Si", 0.0, 0.3333, 0.1739], ["C", 1.0, 0.5, 0.1882], ["C", 0.1667, 0.8333, 0.1882], ["C", 0.0, 0.0, 0.1882], ["C", 0.1667, 0.3333, 0.1882], ["C", 0.3333, 0.6667, 0.1882], ["C", 0.3333, 0.1667, 0.1882], ["C", 0.5, 0.5, 0.1882], ["C", 0.6667, 0.8333, 0.1882], ["C", 0.5, 1.0, 0.1882], ["C", 0.6667, 0.3333, 0.1882], ["C", 0.8333, 0.6667, 0.1882], ["C", 0.8333, 0.1667, 0.1882], ["Si", 1.0, 0.5, 0.2318], ["Si", 0.1667, 0.8333, 0.2318], ["Si", 0.0, 0.0, 0.2318], ["Si", 0.1667, 0.3333, 0.2318], ["Si", 0.3333, 0.6667, 0.2318], ["Si", 0.3333, 0.1667, 0.2318], ["Si", 0.5, 0.5, 0.2318], ["Si", 0.6667, 0.8333, 0.2318], ["Si", 0.5, 1.0, 0.2318], ["Si", 0.6667, 0.3333, 0.2318], ["Si", 0.8333, 0.6667, 0.2318], ["Si", 0.8333, 0.1667, 0.2318], ["C", 0.1667, 0.6667, 0.2463], ["C", 0.3333, 0.0, 0.2463], ["C", 0.1667, 0.1667, 0.2463], ["C", 0.3333, 0.5, 0.2463], ["C", 0.5, 0.8333, 0.2463], ["C", 0.5, 0.3333, 0.2463], ["C", 0.6667, 0.6667, 0.2463], ["C", 0.8333, 0.0, 0.2463], ["C", 0.6667, 0.1667, 0.2463], ["C", 0.8333, 0.5, 0.2463], ["C", 0.0, 0.8333, 0.2463], ["C", 0.0, 0.3333, 0.2463], ["H", 0.1667, 0.6667, 0.271], ["H", 0.3333, 0.0, 0.271], ["H", 0.1667, 0.1667, 0.271], ["H", 0.3333, 0.5, 0.271], ["H", 0.5, 0.8333, 0.271], ["H", 0.5, 0.3333, 0.271], ["H", 0.6667, 0.6667, 0.271], ["H", 0.8333, 0.0, 0.271], ["H", 0.6667, 0.1667, 0.271], ["H", 0.8333, 0.5, 0.271], ["H", 0.0, 0.8333, 0.271], ["H", 0.0, 0.3333, 0.271], ["Ti", 0.465, 0.9435, 0.9207], ["O", 0.3062, 0.6984, 0.8498], ["O", 0.6373, 0.3227, 0.6685], ["O", 0.7928, 0.2443, 0.7471], ["Ti", 0.9838, 0.8122, 0.935], ["O", 0.5194, 0.4948, 0.6699], ["O", 0.8343, 0.4595, 0.778], ["O", 0.8204, 0.893, 0.7768], ["Ti", 0.6546, 0.7318, 0.9275], ["Ti", 0.3594, 0.9878, 0.6983], ["Ti", 0.2259, 0.0249, 0.8733], ["O", 0.0239, 0.7689, 0.7831], ["O", 0.4867, 0.1715, 0.7212], ["Hf", 0.0047, 0.9199, 0.7584], ["Hf", 0.9722, 0.1399, 0.6972], ["O", 0.8386, 0.854, 0.9108], ["N", 0.9182, 0.1925, 0.7982], ["O", 0.8632, 0.3976, 0.8982], ["Ti", 0.0186, 0.8569, 0.6935], ["O", 0.3838, 0.0471, 0.9016], ["O", 0.3501, 0.3119, 0.8211], ["O", 0.6644, 0.8263, 0.9627], ["O", 0.9785, 0.6825, 0.9063], ["O", 0.6886, 0.2291, 0.842], ["Hf", 0.2208, 0.7661, 0.7595], ["O", 0.6652, 0.5713, 0.9103], ["O", 0.6393, 0.1088, 0.9086], ["O", 0.6847, 0.5172, 0.8378], ["O", 0.1084, 0.9955, 0.9097], ["O", 0.482, 0.9773, 0.9611], ["O", 0.8404, 0.6949, 0.9622], ["O", 0.3902, 0.7001, 0.7765], ["Hf", 0.1336, 0.6696, 0.8745], ["O", 0.0161, 0.5009, 0.6688], ["O", 0.5163, 0.5199, 0.961], ["N", 0.2097, 0.3996, 0.7787], ["O", 0.8396, 0.1565, 0.6674], ["N", 0.0924, 0.0808, 0.8532], ["O", 0.5543, 0.5551, 0.7757], ["Hf", 0.6594, 0.3212, 0.7501], ["O", 0.1537, 0.8686, 0.7281], ["Hf", 0.7312, 0.0728, 0.8304], ["Hf", 0.3507, 0.1204, 0.8012], ["N", 0.106, 0.5851, 0.7952], ["O", 0.3198, 0.5775, 0.7181], ["O", 0.2751, 0.7821, 0.9114], ["Ti", 0.5298, 0.4607, 0.8134], ["N", 0.3523, 0.1969, 0.9602], ["O", 0.0858, 0.5691, 0.7326], ["O", 0.3157, 0.6547, 0.6678], ["Ti", 0.1724, 0.6318, 0.9412], ["O", 0.3894, 0.1146, 0.8458], ["O", 0.4837, 0.6161, 0.8252], ["Hf", 0.0046, 0.3983, 0.7638], ["O", 0.1365, 0.8029, 0.9612], ["O", 0.5784, 0.7094, 0.7289], ["O", 0.0103, 0.5053, 0.9627], ["Hf", 0.7747, 0.5086, 0.8804], ["O", 0.3258, 0.9417, 0.7852], ["Hf", 0.2742, 0.5632, 0.8117], ["Ti", 0.5079, 0.7698, 0.8622], ["O", 0.8364, 0.0998, 0.8729], ["N", 0.8638, 0.7026, 0.6701], ["O", 0.5298, 0.9564, 0.8593], ["O", 0.4211, 0.5732, 0.883], ["O", 0.1596, 0.8535, 0.8579], ["O", 0.6603, 0.3453, 0.9608], ["Ti", 0.3802, 0.4972, 0.7485], ["O", 0.5869, 0.3224, 0.8909], ["N", 0.6301, 0.9814, 0.7875], ["O", 0.1499, 0.3329, 0.6699], ["O", 0.0497, 0.3231, 0.723], ["O", 0.0706, 0.0423, 0.7201], ["Ti", 0.5505, 0.1492, 0.8713], ["O", 0.1765, 0.8614, 0.669], ["O", 0.8048, 0.0189, 0.7239], ["O", 0.3193, 0.3118, 0.9075], ["Hf", 0.5173, 0.3609, 0.9335], ["O", 0.1541, 0.0867, 0.7869], ["Ti", 0.4902, 0.3159, 0.6936], ["O", 0.1601, 0.331, 0.9638], ["Hf", 0.6074, 0.7761, 0.7899], ["O", 0.644, 0.7993, 0.6696], ["O", 0.5597, 0.8169, 0.906], ["O", 0.6772, 0.8534, 0.8364], ["Hf", 0.477, 0.7782, 0.6987], ["O", 0.6666, 0.4622, 0.7196], ["Hf", 0.1718, 0.1768, 0.941], ["Ti", 0.2508, 0.423, 0.8871], ["O", 0.9502, 0.5774, 0.8485], ["O", 0.998, 0.9967, 0.6667], ["Hf", 0.6972, 0.6502, 0.7009], ["O", 0.0154, 0.9914, 0.9635], ["O", 0.1737, 0.394, 0.8464], ["O", 0.0382, 0.2078, 0.9086], ["O", 0.3239, 0.6616, 0.9635], ["Hf", 0.1172, 0.225, 0.814], ["Ti", 0.9612, 0.0351, 0.8843], ["Ti", 0.1379, 0.49, 0.6971], ["O", 0.1523, 0.5134, 0.9058], ["Hf", 0.8527, 0.2274, 0.9155], ["O", 0.3863, 0.8643, 0.7259], ["Ti", 0.7896, 0.0722, 0.7637], ["Ti", 0.9483, 0.601, 0.805], ["N", 0.4779, 0.9674, 0.6719], ["O", 0.8387, 0.1778, 0.9602], ["O", 0.5336, 0.2901, 0.7865], ["O", 0.8748, 0.7697, 0.7259], ["O", 0.3892, 0.3663, 0.7253], ["O", 0.3432, 0.162, 0.6697]]}, "definitions": "The barrier for holes is the channel's valence edge less the insulator's, and that for electrons is the insulator's conduction edge less the channel's. By our own rule, the glass's valence edge passes over one filled level for every 20 anions, which in oxides usually puts it 0.2 to 0.7 eV under the highest, and with nitrogen can put it further. Its conduction edge passes over up to as many empty levels that are spread over fewer than ten atoms.", "run_times": ["r²SCAN and HSE06 on the channel's crystal (8 atoms): 8 s on 16 vCPUs (Intel Xeon).", "melt, quench and vibrations of the glass with PET-MAD, 6 runs (99 atoms): 1,106 to 1,254 s each on 4 vCPUs (Intel Xeon).", "r²SCAN relaxation of the glass in the DFT code, 6 runs (99 atoms): 275 to 883 s each on 16 vCPUs (AMD EPYC, Intel Xeon).", "levels of the glass in the DFT code, once with HSE06 and twice with dielectric-dependent PBE0, 6 runs (99 atoms): 352 to 771 s each on 16 vCPUs (AMD EPYC).", "melt and quench of the insulator on the channel with PET-MAD, 10 runs (278 atoms): 705 to 2,109 s each on 16 vCPUs (AMD EPYC, Intel Xeon).", "r²SCAN relaxation of the stack in the DFT code, 10 runs (374 atoms): 266 to 608 s each on 16 vCPUs (AMD EPYC)."]}